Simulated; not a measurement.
{"formula": "POCl3", "space_group": "Pnma", "property": "orbital make-up of the electronic states", "method": {"name": "r²SCAN+rVV10, with Löwdin's projections of the states", "program": "our DFT code", "known_error": "In our tests on 61 crystals, our DFT code and VASP agreed within 0.05 eV on a centre and 1 point on a share nine times in ten, but another choice of orbitals often changes a share by 10 to 60% of itself, and typically moves a centre by 0.1 eV, or by 0.3 for an early metal's d and 0.7 for a metal's p."}, "notes": ["Our DFT code projects the states on free atoms' orbitals, made orthogonal by Löwdin's method, and our own script averages over energy, so counts and shares are approximate.", "A shell's centre is the mean energy of the middle 80% of its filled states, over all its element's atoms, and its marks are the means around their 10% and 90% points. Its count includes its share of the bonds, so a formally empty shell has one too.", "What a shell has below the lowest energy that is counted, as in the 2s bands of N, O and F, is left out, so its count can be short.", "Energies are from the valence-band top, and states are counted down to −12 eV. A shell may have gaps between its marks, so its centre is a mean and needn't be a level. Weight in a distant band can pull a mark far out, and the centre too.", "The shares of the highest filled and the lowest empty state are means over any states that are degenerate with them. Those within 0.3 eV can differ, since a flatter band nearby can outweigh that state.", "The remaining notes are on the crystal's structure and ground state.", "A measured crystal that otherwise matches it is reported with a distortion to a lower symmetry, which the calculated one lacks.", "In a crystal of molecules, the gap in r²SCAN+rVV10 was typically 35 to 45% narrower than by G₀W₀ in our tests."], "caution": "Some of these results are doubtful; see the notes after them.", "values": {"filled_shells": {"P 3p": {"electrons_per_atom": 1.4, "centre_eV": -4.59, "lower_mark_eV": -5.5, "upper_mark_eV": -2.7}, "O 2p": {"electrons_per_atom": 4.9, "centre_eV": -1.57, "lower_mark_eV": -4.2, "upper_mark_eV": -0.2}, "Cl 3p": {"electrons_per_atom": 5.2, "centre_eV": -1.95, "lower_mark_eV": -5.3, "upper_mark_eV": -0.4}}, "shares_within_0.3_eV_of_the_valence_band_top_percent": {"Cl 3p": 54, "O 2p": 44, "P 3p": 1, "the rest": 1}, "shares_within_0.3_eV_of_the_conduction_band_bottom_percent": {"Cl 3p": 45, "P 3p": 7, "O 2p": 3, "the rest": 45}, "shares_of_the_highest_filled_state_percent": {"Cl 3p": 56, "O 2p": 43, "the rest": 1}, "shares_of_the_lowest_empty_state_percent": {"Cl 3p": 43, "O 2p": 4, "P 3p": 3, "the rest": 51}}, "structure": {"cell": {"a": 8.958, "b": 9.158, "c": 5.739}, "sites": [["P", "4c", 0.1883, 0.25, 0.1402], ["O", "4c", 0.3348, 0.25, 0.0281], ["Cl", "4c", 0.0188, 0.25, 0.9149], ["Cl", "8d", 0.1528, 0.077, 0.3437]], "relaxed_in": "r²SCAN+rVV10", "starting_structure": "a measured one from the Crystallography Open Database"}, "ground_state": {"method": "r²SCAN+rVV10", "program": "our DFT code", "energy_above_hull_meV_per_atom": 0, "magnetic_order": "none"}, "notes_on_the_results": {"notes": ["The rest of the states lies in shells that aren't named, such as most elements' outer s, or in no orbital, as between the atoms. At the conduction-band bottom it is so large that the named shells are a poor description.", "The remaining notes are on the crystal's structure and ground state.", "The crystal's relaxation began in space group Pna2_1 with 20 atoms in the primitive cell, and ended within 0.03 Å of the higher symmetry of space group Pnma.", "Learned potentials relaxed some other structures of this formula and put them higher, and DFT didn't calculate them, so one may still be lower."]}, "run_times": {"this_property": ["Our DFT code, r²SCAN+rVV10 single point with density of states (20 atoms, 45 k-points, 420-point k-mesh for the density of states): 41 s on 16 vCPUs (AMD EPYC)."]}}